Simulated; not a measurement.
{"formula": "Mn3CuN", "space_group": "Pm-3m", "property": "surface energy and work function", "of": {"face": "(1 1 0)", "termination": "half a plane of Mn, with MnCuN at 1.39 Å beneath it as cut"}, "method": {"name": "r²SCAN on a slab", "program": "dft", "known_error": "In our r²SCAN tests on four faces of Fe and Ni, work functions were 0.25 to 1.0 eV too low, and Fe's mean surface energy matched measurement; other magnets' are untested."}, "notes": ["The slab was started in the crystal's magnetic order, and no other was tried at the face.", "The surface stress is rough: in our test on one face of a metal, it went from 0.8 to 1.9 N/m with the mesh and the thickness.", "The moments are sizes, for each element's outermost atoms, however deep those lie. Each is within a sphere whose radius is about 0.4 of its atom's shortest bond, so a change in that bond at the face changes the value by that alone.", "The cut leaves half of one plane on each side, and a face that ends in a whole plane can have very different values.", "The cut breaks 36.5 Mn–Mn (2.78 Å), 27.4 Mn–Cu (2.78 Å) and 9.1 Mn–N (1.97 Å) bonds per nm², for the two new faces together.", "The slab is bare and stoichiometric. A learned potential (PET-OMat) chose its cut and starting positions, from which r²SCAN relaxed it. A reconstruction may have been missed, and no other thickness was tried.", "The remaining notes are on the crystal's structure and ground state.", "r²SCAN can give a metal moments that are too large, or that the real one lacks, and can choose the wrong order.", "r²SCAN's large moments on Mn made several metals' volumes over 5% too large in our tests."], "caution": "The crystal's structure or ground state is in some doubt; see the notes after the results.", "values": {"surface_energy_J_per_m2": 1.79, "work_function_eV": 3.55, "tensile_surface_stress_averaged_over_directions_N_per_m": 1.4, "outer_atoms_move_out_from_slab_middle_A": {"Mn": -0.36}, "moment_within_spheres_of_topmost_atoms_μB": {"Mn": 3.8}, "their_moment_within_spheres_in_the_crystal_μB": {"Mn": 3.18}}, "structure": {"cell": {"a": 3.936}, "sites": [["Mn", "3c", 0, 0.5, 0.5], ["Cu", "1a", 0, 0, 0], ["N", "1b", 0.5, 0.5, 0.5]], "relaxed_in": "r²SCAN", "starting_structure": "a calculated one from the Materials Project", "slab": {"atoms": 20, "thickness_A": 11.1, "surface_cell": {"a": 3.94, "b": 5.57, "gamma": 90.0}}}, "ground_state": {"method": "r²SCAN", "program": "dft", "energy_above_hull_meV_per_atom": 24, "magnetic_order": "ferromagnetic", "kind_of_order_is_decided_in_this_method": false}, "notes_on_the_results": {"notes": ["Another cut of this face gives 1.88 J/m², as the mean of its two sides.", "The remaining notes are on the crystal's structure and ground state.", "Learned potentials relaxed some other structures of this formula and put them higher, and DFT didn't calculate them, so one may still be lower.", "The magnetic order is undecided, since the lowest states are too close to rank with confidence."]}, "run_times": {"this_property": ["The learned potential PET-OMat, first guess at the structure, which DFT may not use (5 atoms): 8 s on 4 vCPUs (AMD EPYC).", "The learned potential PET-OMat, screening and relaxations of candidate slabs, 3 runs (at most 96 atoms): from 33 s (1 face) to 2.0 min (7 faces) on 16 vCPUs (AMD EPYC), summing to 3.3 min.", "r²SCAN relaxation in a fixed cell, 5 runs (spin-polarised, cell with vacuum): from 35 s (15 atoms, 100 k-points, 6 steps) to 2.3 min (50 atoms, 28 k-points, 5 steps) on 16 vCPUs (AMD EPYC), summing to 6.4 min.", "r²SCAN single point, 6 runs (spin-polarised): from 28 s (15 atoms, 196 k-points, cell with vacuum) to 3.3 min (50 atoms, 60 k-points, cell with vacuum) on 16 vCPUs (AMD EPYC), summing to 8.1 min.", "r²SCAN single point, 3 runs (5 atoms, spin-polarised): from 27 s (3,332 k-points) to 73 s (3,360 k-points) on 4 vCPUs (AMD EPYC), summing to 2.8 min.", "Together these used 4.9 vCPU-hours.", "These runs were for 5 cuts of its faces together."]}}